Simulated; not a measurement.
{"series": "abstraction by a radical, as the reaction changes (crystal: 4H-SiC; face: (000-1) with bilayer steps; cover of the other sites: H; at a surface Si atom at a step's edge)", "what_changes": "the reaction", "about": "These values are gathered from the members' own records, and the series may have further members that aren't given here. A pair of members is compared in the methods that have both. The methods disagree on it if two put it in opposite orders, each by more than any stated margin, and it's otherwise too close to tell if one is within that margin. Signs are counted likewise. A percentage is null where the mean size is within the margin. Agreement between methods doesn't show that they're right.", "quantities": [{"quantity": "the barrier from the lowest earlier minimum on the surface to the saddle, in eV", "methods_and_checks": ["Plane-wave PAW DFT on slabs in the DFT code, with no zero-point terms. A learned potential proposed the structures, r²SCAN+rVV10 converged them, and any other method is a single point on those. This sort of step missed our check against measurements. Against 3 measured activation energies for an H atom to take hydrogen from silicon or diamond, with zero-point terms added and the lowest of our mechanisms for each, r²SCAN+rVV10 was off by 0.15 eV on average (131% of their mean size), and too low in each. Most of that error is diamond's, as silicon has almost no barrier. RPBE has no dispersion term, so can put a state that dispersion binds, as it does a large adsorbed molecule, far too high. The methods' agreement is therefore also counted without it. A value “on a cluster” is a hybrid's on the slab, corrected to the named method on a cluster that is cut from it, and so isn't independent of that hybrid's."], "members": [{"member": "CH₃(g) + H* → CH₄(g)", "r²SCAN+rVV10": 0.19, "CCSD(T) on a cluster": 0.35, "HSE06-D3(BJ)": 0.17, "rev-vdW-DF2": 0.07, "RPBE": 0.17, "ωB97M-V": 0.34}, {"member": "Cl(g) + H* → HCl(g)", "note": "The path rises with no saddle."}, {"member": "H(g) + H* → H₂(g)", "note": "A path with no barrier was found."}, {"member": "NH₂(g) + H* → NH₃(g)", "note": "A path with no barrier was found."}, {"member": "SiH₃(g) + H* → SiH₄(g)", "note": "Its own record lists a doubt.", "r²SCAN+rVV10": 0.15, "CCSD(T) on a cluster": 0.35, "HSE06-D3(BJ)": 0.18, "rev-vdW-DF2": 0.09, "RPBE": 0.12, "ωB97M-V": 0.31}], "agreement": {"margin": 0.03, "all methods but CCSD(T) on a cluster and RPBE": {"on_each_member's_sign": {"agree": 2, "disagree": 0}, "on_each_pair's_order": {"agree": 0, "disagree": 0, "too_close_to_tell": 1}}, "all methods": {"on_each_member's_sign": {"agree": 2, "disagree": 0}, "on_each_pair's_order": {"agree": 0, "disagree": 0, "too_close_to_tell": 1}}, "HSE06-D3(BJ) against r²SCAN+rVV10": {"on_each_member's_sign": {"agree": 2, "disagree": 0}, "on_each_pair's_order": {"agree": 0, "disagree": 0, "too_close_to_tell": 1}, "mean_difference": 0.005, "mean_absolute_difference_as_percent_of_the_mean_size": 14.7, "mean_absolute_difference_in_changes_between_members_as_percent_of_their_mean_size": 125.0}, "rev-vdW-DF2 against r²SCAN+rVV10": {"on_each_member's_sign": {"agree": 2, "disagree": 0}, "on_each_pair's_order": {"agree": 0, "disagree": 0, "too_close_to_tell": 1}, "mean_difference": -0.09, "mean_absolute_difference_as_percent_of_the_mean_size": 52.9, "mean_absolute_difference_in_changes_between_members_as_percent_of_their_mean_size": 150.0}, "ωB97M-V against r²SCAN+rVV10": {"on_each_member's_sign": {"agree": 2, "disagree": 0}, "on_each_pair's_order": {"agree": 0, "disagree": 0, "too_close_to_tell": 1}, "mean_difference": 0.155, "mean_absolute_difference_as_percent_of_the_mean_size": 91.2, "mean_absolute_difference_in_changes_between_members_as_percent_of_their_mean_size": 25.0}, "CCSD(T) on a cluster against r²SCAN+rVV10": {"on_each_member's_sign": {"agree": 2, "disagree": 0}, "on_each_pair's_order": {"agree": 0, "disagree": 0, "too_close_to_tell": 1}, "mean_difference": 0.18, "mean_absolute_difference_as_percent_of_the_mean_size": 105.9, "mean_absolute_difference_in_changes_between_members_as_percent_of_their_mean_size": 100.0}, "RPBE against r²SCAN+rVV10": {"on_each_member's_sign": {"agree": 2, "disagree": 0}, "on_each_pair's_order": {"agree": 1, "disagree": 0}, "mean_difference": -0.025, "mean_absolute_difference_as_percent_of_the_mean_size": 14.7, "mean_absolute_difference_in_changes_between_members_as_percent_of_their_mean_size": 25.0}}}, {"quantity": "the largest rise on the whole way from the reactants to the products, any desorption included, in eV", "methods_and_checks": ["Plane-wave PAW DFT on slabs in the DFT code, with no zero-point terms. A learned potential proposed the structures, r²SCAN+rVV10 converged them, and any other method is a single point on those. This sort of step missed our check against measurements. Against 3 measured activation energies for an H atom to take hydrogen from silicon or diamond, with zero-point terms added and the lowest of our mechanisms for each, r²SCAN+rVV10 was off by 0.15 eV on average (131% of their mean size), and too low in each. Most of that error is diamond's, as silicon has almost no barrier. RPBE has no dispersion term, so can put a state that dispersion binds, as it does a large adsorbed molecule, far too high. The methods' agreement is therefore also counted without it. A value “on a cluster” is a hybrid's on the slab, corrected to the named method on a cluster that is cut from it, and so isn't independent of that hybrid's."], "members": [{"member": "CH₃(g) + H* → CH₄(g)", "r²SCAN+rVV10": 0.19, "CCSD(T) on a cluster": 0.35, "HSE06-D3(BJ)": 0.19, "rev-vdW-DF2": 0.15, "RPBE": 0.25, "ωB97M-V": 0.34}, {"member": "Cl(g) + H* → HCl(g)", "note": "No saddle was found. Its own record lists a doubt.", "r²SCAN+rVV10": 0.53, "CCSD(T) on a cluster": 0.32, "HSE06-D3(BJ)": 0.56, "rev-vdW-DF2": 0.55, "RPBE": 0.19, "ωB97M-V": 0.39}, {"member": "H(g) + H* → H₂(g)", "note": "No saddle was found. Its radical was aimed by rule.", "r²SCAN+rVV10": 0.06, "CCSD(T) on a cluster": 0.08, "HSE06-D3(BJ)": 0.09, "rev-vdW-DF2": 0.07, "RPBE": 0.0, "ωB97M-V": 0.07}, {"member": "NH₂(g) + H* → NH₃(g)", "note": "No saddle was found.", "r²SCAN+rVV10": 0.24, "CCSD(T) on a cluster": 0.24, "HSE06-D3(BJ)": 0.27, "rev-vdW-DF2": 0.24, "RPBE": 0.0, "ωB97M-V": 0.24}, {"member": "SiH₃(g) + H* → SiH₄(g)", "note": "Its own record lists a doubt.", "r²SCAN+rVV10": 0.19, "CCSD(T) on a cluster": 0.35, "HSE06-D3(BJ)": 0.3, "rev-vdW-DF2": 0.21, "RPBE": 0.21, "ωB97M-V": 0.31}], "agreement": {"margin": 0.03, "all methods but CCSD(T) on a cluster and RPBE": {"on_each_member's_sign": {"agree": 5, "disagree": 0}, "on_each_pair's_order": {"agree": 7, "disagree": 2, "too_close_to_tell": 1}}, "all methods": {"on_each_member's_sign": {"agree": 3, "disagree": 0, "too_close_to_tell": 2}, "on_each_pair's_order": {"agree": 4, "disagree": 4, "too_close_to_tell": 2}}, "HSE06-D3(BJ) against r²SCAN+rVV10": {"on_each_member's_sign": {"agree": 5, "disagree": 0}, "on_each_pair's_order": {"agree": 8, "disagree": 0, "too_close_to_tell": 2}, "mean_difference": 0.04, "mean_absolute_difference_as_percent_of_the_mean_size": 16.5, "mean_absolute_difference_in_changes_between_members_as_percent_of_their_mean_size": 22.2}, "rev-vdW-DF2 against r²SCAN+rVV10": {"on_each_member's_sign": {"agree": 5, "disagree": 0}, "on_each_pair's_order": {"agree": 8, "disagree": 0, "too_close_to_tell": 2}, "mean_difference": 0.002, "mean_absolute_difference_as_percent_of_the_mean_size": 7.4, "mean_absolute_difference_in_changes_between_members_as_percent_of_their_mean_size": 14.1}, "ωB97M-V against r²SCAN+rVV10": {"on_each_member's_sign": {"agree": 5, "disagree": 0}, "on_each_pair's_order": {"agree": 7, "disagree": 2, "too_close_to_tell": 1}, "mean_difference": 0.028, "mean_absolute_difference_as_percent_of_the_mean_size": 34.7, "mean_absolute_difference_in_changes_between_members_as_percent_of_their_mean_size": 70.7}, "CCSD(T) on a cluster against r²SCAN+rVV10": {"on_each_member's_sign": {"agree": 5, "disagree": 0}, "on_each_pair's_order": {"agree": 5, "disagree": 2, "too_close_to_tell": 3}, "mean_difference": 0.026, "mean_absolute_difference_as_percent_of_the_mean_size": 45.5, "mean_absolute_difference_in_changes_between_members_as_percent_of_their_mean_size": 90.9}, "RPBE against r²SCAN+rVV10": {"on_each_member's_sign": {"agree": 3, "disagree": 0, "too_close_to_tell": 2}, "on_each_pair's_order": {"agree": 4, "disagree": 3, "too_close_to_tell": 3}, "mean_difference": -0.112, "mean_absolute_difference_as_percent_of_the_mean_size": 59.5, "mean_absolute_difference_in_changes_between_members_as_percent_of_their_mean_size": 107.1}}}, {"quantity": "the saddle's energy from the gas, in eV", "methods_and_checks": ["Plane-wave PAW DFT on slabs in the DFT code, with no zero-point terms. A learned potential proposed the structures, r²SCAN+rVV10 converged them, and any other method is a single point on those. This sort of step missed our check against measurements. Against 3 measured activation energies for an H atom to take hydrogen from silicon or diamond, with zero-point terms added and the lowest of our mechanisms for each, r²SCAN+rVV10 was off by 0.15 eV on average (131% of their mean size), and too low in each. Most of that error is diamond's, as silicon has almost no barrier. RPBE has no dispersion term, so can put a state that dispersion binds, as it does a large adsorbed molecule, far too high. The methods' agreement is therefore also counted without it. A value “on a cluster” is a hybrid's on the slab, corrected to the named method on a cluster that is cut from it, and so isn't independent of that hybrid's."], "members": [{"member": "CH₃(g) + H* → CH₄(g)", "r²SCAN+rVV10": 0.07, "CCSD(T) on a cluster": 0.21, "HSE06-D3(BJ)": 0.01, "rev-vdW-DF2": -0.06, "RPBE": 0.25, "ωB97M-V": 0.19}, {"member": "Cl(g) + H* → HCl(g)", "note": "The path rises with no saddle."}, {"member": "H(g) + H* → H₂(g)", "note": "A path with no barrier was found."}, {"member": "NH₂(g) + H* → NH₃(g)", "note": "A path with no barrier was found."}, {"member": "SiH₃(g) + H* → SiH₄(g)", "note": "Its own record lists a doubt.", "r²SCAN+rVV10": -0.06, "CCSD(T) on a cluster": 0.14, "HSE06-D3(BJ)": -0.17, "rev-vdW-DF2": -0.16, "RPBE": 0.21, "ωB97M-V": 0.07}], "agreement": {"margin": 0.03, "all methods but CCSD(T) on a cluster and RPBE": {"on_each_member's_sign": {"agree": 0, "disagree": 2}, "on_each_pair's_order": {"agree": 1, "disagree": 0}}, "all methods": {"on_each_member's_sign": {"agree": 0, "disagree": 2}, "on_each_pair's_order": {"agree": 1, "disagree": 0}}, "HSE06-D3(BJ) against r²SCAN+rVV10": {"on_each_member's_sign": {"agree": 1, "disagree": 0, "too_close_to_tell": 1}, "on_each_pair's_order": {"agree": 1, "disagree": 0}, "mean_difference": -0.085, "mean_absolute_difference_as_percent_of_the_mean_size": 130.8, "mean_absolute_difference_in_changes_between_members_as_percent_of_their_mean_size": 38.5}, "rev-vdW-DF2 against r²SCAN+rVV10": {"on_each_member's_sign": {"agree": 1, "disagree": 1}, "on_each_pair's_order": {"agree": 1, "disagree": 0}, "mean_difference": -0.115, "mean_absolute_difference_as_percent_of_the_mean_size": 176.9, "mean_absolute_difference_in_changes_between_members_as_percent_of_their_mean_size": 23.1}, "ωB97M-V against r²SCAN+rVV10": {"on_each_member's_sign": {"agree": 1, "disagree": 1}, "on_each_pair's_order": {"agree": 1, "disagree": 0}, "mean_difference": 0.125, "mean_absolute_difference_as_percent_of_the_mean_size": 192.3, "mean_absolute_difference_in_changes_between_members_as_percent_of_their_mean_size": 7.7}, "CCSD(T) on a cluster against r²SCAN+rVV10": {"on_each_member's_sign": {"agree": 1, "disagree": 1}, "on_each_pair's_order": {"agree": 1, "disagree": 0}, "mean_difference": 0.17, "mean_absolute_difference_as_percent_of_the_mean_size": 261.5, "mean_absolute_difference_in_changes_between_members_as_percent_of_their_mean_size": 46.2}, "RPBE against r²SCAN+rVV10": {"on_each_member's_sign": {"agree": 1, "disagree": 1}, "on_each_pair's_order": {"agree": 1, "disagree": 0}, "mean_difference": 0.225, "mean_absolute_difference_as_percent_of_the_mean_size": 346.2, "mean_absolute_difference_in_changes_between_members_as_percent_of_their_mean_size": 69.2}}}, {"quantity": "the adsorption energy, in eV", "methods_and_checks": ["Plane-wave PAW DFT on slabs in the DFT code, with no zero-point terms. A learned potential proposed the structures, r²SCAN+rVV10 converged them, and any other method is a single point on those. This sort of step missed our check against measurements. Against 3 measured activation energies for an H atom to take hydrogen from silicon or diamond, with zero-point terms added and the lowest of our mechanisms for each, r²SCAN+rVV10 was off by 0.15 eV on average (131% of their mean size), and too low in each. Most of that error is diamond's, as silicon has almost no barrier. RPBE has no dispersion term, so can put a state that dispersion binds, as it does a large adsorbed molecule, far too high. The methods' agreement is therefore also counted without it. A value “on a cluster” is a hybrid's on the slab, corrected to the named method on a cluster that is cut from it, and so isn't independent of that hybrid's."], "members": [{"member": "CH₃(g) + H* → CH₄(g)", "r²SCAN+rVV10": -0.12, "CCSD(T) on a cluster": -0.14, "HSE06-D3(BJ)": -0.16, "rev-vdW-DF2": -0.13, "RPBE": 0.08, "ωB97M-V": -0.15}, {"member": "Cl(g) + H* → HCl(g)", "note": "Its own record lists a doubt. In its adsorbed state the surface is already a radical, so the gas has begun to react.", "r²SCAN+rVV10": -1.24, "CCSD(T) on a cluster": -0.79, "HSE06-D3(BJ)": -1.19, "rev-vdW-DF2": -1.29, "RPBE": -1.0, "ωB97M-V": -0.86}, {"member": "NH₂(g) + H* → NH₃(g)", "r²SCAN+rVV10": -0.22, "CCSD(T) on a cluster": -0.17, "HSE06-D3(BJ)": -0.22, "rev-vdW-DF2": -0.27, "RPBE": -0.01, "ωB97M-V": -0.19}, {"member": "SiH₃(g) + H* → SiH₄(g)", "note": "Its own record lists a doubt.", "r²SCAN+rVV10": -0.21, "CCSD(T) on a cluster": -0.22, "HSE06-D3(BJ)": -0.35, "rev-vdW-DF2": -0.24, "RPBE": 0.09, "ωB97M-V": -0.24}], "agreement": {"margin": 0.03, "all methods but CCSD(T) on a cluster and RPBE": {"on_each_member's_sign": {"agree": 4, "disagree": 0}, "on_each_pair's_order": {"agree": 5, "disagree": 0, "too_close_to_tell": 1}}, "all methods": {"on_each_member's_sign": {"agree": 1, "disagree": 2, "too_close_to_tell": 1}, "on_each_pair's_order": {"agree": 3, "disagree": 1, "too_close_to_tell": 2}}, "HSE06-D3(BJ) against r²SCAN+rVV10": {"on_each_member's_sign": {"agree": 4, "disagree": 0}, "on_each_pair's_order": {"agree": 5, "disagree": 0, "too_close_to_tell": 1}, "mean_difference": -0.0325, "mean_absolute_difference_as_percent_of_the_mean_size": 12.8, "mean_absolute_difference_in_changes_between_members_as_percent_of_their_mean_size": 18.1}, "rev-vdW-DF2 against r²SCAN+rVV10": {"on_each_member's_sign": {"agree": 4, "disagree": 0}, "on_each_pair's_order": {"agree": 5, "disagree": 0, "too_close_to_tell": 1}, "mean_difference": -0.035, "mean_absolute_difference_as_percent_of_the_mean_size": 7.8, "mean_absolute_difference_in_changes_between_members_as_percent_of_their_mean_size": 4.2}, "ωB97M-V against r²SCAN+rVV10": {"on_each_member's_sign": {"agree": 4, "disagree": 0}, "on_each_pair's_order": {"agree": 5, "disagree": 0, "too_close_to_tell": 1}, "mean_difference": 0.0875, "mean_absolute_difference_as_percent_of_the_mean_size": 26.3, "mean_absolute_difference_in_changes_between_members_as_percent_of_their_mean_size": 38.3}, "CCSD(T) on a cluster against r²SCAN+rVV10": {"on_each_member's_sign": {"agree": 4, "disagree": 0}, "on_each_pair's_order": {"agree": 4, "disagree": 0, "too_close_to_tell": 2}, "mean_difference": 0.117, "mean_absolute_difference_as_percent_of_the_mean_size": 29.6, "mean_absolute_difference_in_changes_between_members_as_percent_of_their_mean_size": 43.6}, "RPBE against r²SCAN+rVV10": {"on_each_member's_sign": {"agree": 1, "disagree": 2, "too_close_to_tell": 1}, "on_each_pair's_order": {"agree": 4, "disagree": 0, "too_close_to_tell": 2}, "mean_difference": 0.237, "mean_absolute_difference_as_percent_of_the_mean_size": 53.1, "mean_absolute_difference_in_changes_between_members_as_percent_of_their_mean_size": 9.8}}}, {"quantity": "the reaction energy, in eV", "methods_and_checks": ["Plane-wave PAW DFT on slabs in the DFT code, with no zero-point terms. A learned potential proposed the structures, r²SCAN+rVV10 converged them, and any other method is a single point on those. This sort of step missed our check against measurements. Against 3 measured activation energies for an H atom to take hydrogen from silicon or diamond, with zero-point terms added and the lowest of our mechanisms for each, r²SCAN+rVV10 was off by 0.15 eV on average (131% of their mean size), and too low in each. Most of that error is diamond's, as silicon has almost no barrier. RPBE has no dispersion term, so can put a state that dispersion binds, as it does a large adsorbed molecule, far too high. The methods' agreement is therefore also counted without it. A value “on a cluster” is a hybrid's on the slab, corrected to the named method on a cluster that is cut from it, and so isn't independent of that hybrid's."], "members": [{"member": "CH₃(g) + H* → CH₄(g)", "r²SCAN+rVV10": -0.78, "CCSD(T) on a cluster": -0.73, "HSE06-D3(BJ)": -0.82, "rev-vdW-DF2": -0.92, "RPBE": -0.98, "ωB97M-V": -0.71}, {"member": "Cl(g) + H* → HCl(g)", "note": "Its own record lists a doubt.", "r²SCAN+rVV10": -0.71, "CCSD(T) on a cluster": -0.47, "HSE06-D3(BJ)": -0.63, "rev-vdW-DF2": -0.74, "RPBE": -0.81, "ωB97M-V": -0.47}, {"member": "H(g) + H* → H₂(g)", "note": "Its radical was aimed by rule.", "r²SCAN+rVV10": -0.77, "CCSD(T) on a cluster": -0.62, "HSE06-D3(BJ)": -0.61, "rev-vdW-DF2": -0.89, "RPBE": -0.89, "ωB97M-V": -0.54}, {"member": "NH₂(g) + H* → NH₃(g)", "r²SCAN+rVV10": -0.92, "CCSD(T) on a cluster": -0.84, "HSE06-D3(BJ)": -0.93, "rev-vdW-DF2": -1.06, "RPBE": -1.08, "ωB97M-V": -0.82}, {"member": "SiH₃(g) + H* → SiH₄(g)", "note": "Its own record lists a doubt.", "r²SCAN+rVV10": -0.1, "CCSD(T) on a cluster": -0.04, "HSE06-D3(BJ)": -0.06, "rev-vdW-DF2": -0.14, "RPBE": -0.2, "ωB97M-V": -0.03}], "agreement": {"margin": 0.03, "all methods but CCSD(T) on a cluster and RPBE": {"on_each_member's_sign": {"agree": 4, "disagree": 0, "too_close_to_tell": 1}, "on_each_pair's_order": {"agree": 8, "disagree": 0, "too_close_to_tell": 2}}, "all methods": {"on_each_member's_sign": {"agree": 4, "disagree": 0, "too_close_to_tell": 1}, "on_each_pair's_order": {"agree": 8, "disagree": 0, "too_close_to_tell": 2}}, "HSE06-D3(BJ) against r²SCAN+rVV10": {"on_each_member's_sign": {"agree": 5, "disagree": 0}, "on_each_pair's_order": {"agree": 8, "disagree": 0, "too_close_to_tell": 2}, "mean_difference": 0.046, "mean_absolute_difference_as_percent_of_the_mean_size": 10.1, "mean_absolute_difference_in_changes_between_members_as_percent_of_their_mean_size": 28.7}, "rev-vdW-DF2 against r²SCAN+rVV10": {"on_each_member's_sign": {"agree": 5, "disagree": 0}, "on_each_pair's_order": {"agree": 9, "disagree": 0, "too_close_to_tell": 1}, "mean_difference": -0.094, "mean_absolute_difference_as_percent_of_the_mean_size": 14.3, "mean_absolute_difference_in_changes_between_members_as_percent_of_their_mean_size": 18.7}, "ωB97M-V against r²SCAN+rVV10": {"on_each_member's_sign": {"agree": 4, "disagree": 0, "too_close_to_tell": 1}, "on_each_pair's_order": {"agree": 9, "disagree": 0, "too_close_to_tell": 1}, "mean_difference": 0.142, "mean_absolute_difference_as_percent_of_the_mean_size": 21.6, "mean_absolute_difference_in_changes_between_members_as_percent_of_their_mean_size": 29.2}, "CCSD(T) on a cluster against r²SCAN+rVV10": {"on_each_member's_sign": {"agree": 5, "disagree": 0}, "on_each_pair's_order": {"agree": 9, "disagree": 0, "too_close_to_tell": 1}, "mean_difference": 0.116, "mean_absolute_difference_as_percent_of_the_mean_size": 17.7, "mean_absolute_difference_in_changes_between_members_as_percent_of_their_mean_size": 27.5}, "RPBE against r²SCAN+rVV10": {"on_each_member's_sign": {"agree": 5, "disagree": 0}, "on_each_pair's_order": {"agree": 9, "disagree": 0, "too_close_to_tell": 1}, "mean_difference": -0.136, "mean_absolute_difference_as_percent_of_the_mean_size": 20.7, "mean_absolute_difference_in_changes_between_members_as_percent_of_their_mean_size": 15.2}}}]}